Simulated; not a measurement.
{"formula": "Ta2RuPd6", "space_group": "C2/m", "property": "plasma frequency and Fermi velocity", "method": {"name": "r²SCAN", "program": "The DFT code and BoltzTraP2 26.3.1", "known_error": "In our tests on 28 metals, its plasma frequencies missed the measured ones by 13% in the median and were mostly too high, most of all in the magnets Fe and FeSn, at 1.7 and 2.6 times the measured."}, "notes": ["BoltzTraP2 interpolated the bands from 9434 irreducible k-points. The sums over the Fermi surface are at 300 K, without spin–orbit coupling. The plasma frequency is Drude's, unscreened. All electrons are taken to have one mean free path λ, which isn't calculated. Correlations that make electrons heavier are left out."], "values": {"plasma_frequency_eV": 3.47, "rms_fermi_velocity_1e5_m_per_s": 3.1, "resistivity_times_mean_free_path_1e-16_ohm_m2": 14.2, "lowest_plasma_frequency_eV": 3.09, "highest_plasma_frequency_eV": 3.65, "resistivity_times_mean_free_path_along_best_axis_1e-16_ohm_m2": 12.8, "resistivity_times_mean_free_path_along_worst_axis_1e-16_ohm_m2": 17.8}, "structure": {"cell": {"a": 12.021, "b": 3.834, "c": 6.258, "beta": 108.66}, "sites": [["Ta", "4i", 0.4429, 0, 0.6916], ["Ru", "2a", 0, 0, 0], ["Pd", "4i", 0.1054, 0, 0.6614], ["Pd", "4i", 0.2198, 0, 0.3352], ["Pd", "4i", 0.3343, 0, 0.0003]], "relaxed_in": "r²SCAN", "starting_structure": "a calculated one from the Alexandria database"}, "ground_state": {"method": "r²SCAN", "program": "dft", "energy_above_hull_meV_per_atom": 73, "magnetic_order": "none"}, "notes_on_the_results": {"notes": ["The plasma frequency is 3.65 eV along b, 3.62 at 6° from a and 3.09 at 6° from the normal to the ab plane, with a root mean square of 3.47. On their own k-mesh, these sums have 0.73 states per eV and atom at the Fermi level.", "The resistivity times λ is 12.8 × 10⁻¹⁶ Ω m² at 7° from a, 13.0 along b and 17.8 at 7° from the normal to the ab plane, with a harmonic mean of 14.2."]}, "run_times": {"this_property": ["r²SCAN single point with band energies, 20 runs (9 atoms, 360 k-points): from 14 s (bands at 320 k-points) to 60 s (bands at 1,083 k-points) on 16 vCPUs, summing to 9.9 min.", "BoltzTraP2, band interpolation and Boltzmann transport, 3 runs (9 atoms): from 5 s (5 bands, 164 irreducible k-points) to 10 s (6 bands, 1,171 irreducible k-points) on 4 vCPUs (AMD EPYC), summing to 20 s.", "BoltzTraP2, band interpolation and Boltzmann transport, 2 runs (9 atoms, 6 bands): 26 s (3,248 irreducible k-points) and 4.4 min (9,434 irreducible k-points) on 32 vCPUs (AMD EPYC).", "Together these used 5.3 vCPU-hours."]}}